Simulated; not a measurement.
{"formula": "MgICl", "space_group": "C2/m", "property": "refractive index and optical absorption", "method": {"name": "r²SCAN+rVV10 by independent particles, moved to HSE06's gap, without excitons, local fields, phonons or spin–orbit coupling", "program": "dft", "known_error": "In our tests on 54 crystals with direct gaps over 1.2 eV, it missed the refractive index measured below the gap by 3% on average, while Abbe numbers were about a quarter too high, and absorption near the edge was often only half the measured."}, "notes": ["Local fields would lower the index and the absorption most for light polarised perpendicular to its layers. In our tests on four layered semiconductors, that index less the one within the layers was 0.2 to 0.6 too high, so a large birefringence may be half the real one, and a small one many times too small or of the wrong sign. If p, d or f levels of I form a band edge, spin–orbit coupling mixes them, which can brighten a weak or forbidden transition, though not one that parity forbids, and can shrink the spread between polarisations.", "The onsets rest on HSE06's gap, which is too narrow in such halides, and leave out excitons, which lower a real edge and so take back part of that error. In our tests on five, that gap lay from 1.5 eV under the measured edge of absorption to 0.3 above it.", "Coordinates of k are in the reciprocal axes of the conventional cell.", "The remaining notes are on the crystal's structure and ground state.", "The gap of a halide in r²SCAN+rVV10 is typically 25 to 35% too narrow, by our tests.", "With spin–orbit coupling a gap in r²SCAN+rVV10 is usually too narrow, so it needn't be nearer the real one than the gap without."], "caution": "Some of these results are doubtful; see the notes after them.", "values": {"refractive_index_at_long_wavelengths": 1.91, "electronic_permittivity": 3.64, "refractive_index_at_589_nm": 1.95, "refractive_index_at_589_nm_by_polarisation": {"at 25° from a": 1.93, "at 45° from c": 1.95, "along b": 1.97}, "birefringence_at_long_wavelengths": 0.035, "birefringence_at_589_nm": 0.041, "abbe_number": 30, "onset_of_direct_absorption_at_1_per_μm_eV": 5.09, "onset_above_band_gap_eV": 0.35, "onset_of_direct_absorption_at_10_per_μm_eV": 5.87, "direct_absorption_at_589_nm_per_μm": 0, "efficiency_of_an_ideal_solar_cell_0.5_μm_thick_by_direct_absorption_percent": 0.0}, "structure": {"cell": {"a": 13.783, "b": 3.945, "c": 6.65, "beta": 109.84}, "sites": [["Mg", "4i", 0.2505, 0, 0.2364], ["I", "4i", 0.3852, 0, 0.6761], ["Cl", "4i", 0.1518, 0, 0.8451]], "relaxed_in": "r²SCAN+rVV10", "starting_structure": "a calculated one from the Alexandria database"}, "ground_state": {"method": "r²SCAN+rVV10", "program": "dft", "energy_above_hull_meV_per_atom": 21, "magnetic_order": "none"}, "notes_on_the_results": {"notes": ["Every transition is moved up by 0.39 eV, which makes the least direct gap 4.81 eV, as in HSE06. The band gap in HSE06 is 4.74 eV, and without phonons nothing is absorbed between the two.", "The transition across r²SCAN+rVV10's least direct gap, at the zone-boundary point k = (1, 0, 0), is forbidden or nearly so: its Kane energy 2|p|²/m is under 0.01 eV. The first transition at that point whose mean Kane energy is 1 eV or more lies 0.44 eV higher.", "Some polarisation reaches 1 per μm at 4.88 eV, and at 5.67 eV all of them do, a spread of 0.79 eV. The first polarisation lies along b and the last at 14° from c, 90° apart.", "Up to 12 eV, the mean ε₂, smoothed by 0.1 eV, has a peak of 7.8 at 7.9 eV.", "Spin–orbit coupling, which is left out, narrows the least direct gap by 0.21 eV, and may move the onsets by as much."]}, "run_times": {"this_property": ["HSE06 single point with band energies (6 atoms, 36 k-points, bands at 4 k-points): 12 s on 16 vCPUs (Intel Xeon).", "r²SCAN+rVV10 single point with independent-particle optics (6 atoms, 120 k-points, 60-point k-mesh for the optics, 65 bands, k·p interpolation between the k-points): 48 s on 4 vCPUs (Intel Xeon).", "r²SCAN+rVV10 single point with independent-particle optics (6 atoms, 120 k-points, 1 k-point for the optics, 16 empty bands): 24 s on 4 vCPUs (Intel Xeon).", "Together these used 8.0 vCPU-minutes."]}}